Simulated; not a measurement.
{"series": "Core levels after a step on several surfaces: first SiH(NMe₂)₃ binds at X–H and loses NMe₂ as HNMe₂; and in this step an H atom takes the grafted group's NMe₂, as HNMe₂", "what_changes": "the surface", "about": "These values are gathered from the members' own records, and the series may have further members that aren't given here. A pair of members is compared in the methods that have both. The methods disagree on it if two put it in opposite orders, each by more than any stated margin, and it's otherwise too close to tell if one is within that margin. Signs are counted likewise. A percentage is null where the mean size is within the margin. Agreement between methods doesn't show that they're right.", "quantities": [{"quantity": "Si 2p3/2 binding energy from the clean face's vacuum level, in eV", "methods_and_checks": ["Plane-wave PAW DFT in VASP 6.6.1, as the difference of total energies with and without a core hole, corrected on a surface for the hole's periodic images. Each functional takes the same structure, which r²SCAN+rVV10 in our DFT code relaxed, mostly from a learned potential's proposal. Each element's binding energies are tied to one measured line, so the functionals' agreement on their size shows little, and it's their changes between members that test them. The runs have a frozen core, and on our test molecules r²SCAN's 2p shifts of Al, Si, P and S were on average 6 to 7% larger than all-electron PySCF's, by up to 0.6 eV, and some metals' were off by as large a share or more. A small shift whose initial- and final-state parts nearly cancel can be off by a larger one. A member with unlike atoms of an element gives the sort that its note names. Unless the quantity names an element, that atom can be of another element from one member to the next, as the one that binds comes first. Outside metals each face has its own zero, its vacuum level, so a change of binding energy between faces includes that of their potentials, and spectra wouldn't show it as it stands. Members can differ in their site and coverage, and their own records have the known errors."], "members": [{"member": "α-cristobalite SiO₂(101) with 4.9 single silanols per nm²", "note": "2p3/2 of Si in C2H7NSi, bonded to H and N, and to O of the surface; its sort is unchecked against measurements", "r²SCAN": 107.71, "HSE06": 107.77, "PBEsol": 107.61}, {"member": "β-Si₃N₄(0001) with 6.0 NH₂ and 6.0 NH per nm²", "note": "2p3/2 of Si in C2H7NSi, bonded to H and N, and to N of the surface; its sort is unchecked against measurements", "r²SCAN": 104.68, "HSE06": 104.78, "PBEsol": 104.59}], "agreement": {"margin": 0.1, "all methods": {"on_each_member's_sign": {"agree": 2, "disagree": 0}, "on_each_pair's_order": {"agree": 1, "disagree": 0}}, "HSE06 against r²SCAN": {"on_each_member's_sign": {"agree": 2, "disagree": 0}, "on_each_pair's_order": {"agree": 1, "disagree": 0}, "mean_difference": 0.08, "mean_absolute_difference_as_percent_of_the_mean_size": 0.1, "mean_absolute_difference_in_changes_between_members_as_percent_of_their_mean_size": 1.3}, "PBEsol against r²SCAN": {"on_each_member's_sign": {"agree": 2, "disagree": 0}, "on_each_pair's_order": {"agree": 1, "disagree": 0}, "mean_difference": -0.095, "mean_absolute_difference_as_percent_of_the_mean_size": 0.1, "mean_absolute_difference_in_changes_between_members_as_percent_of_their_mean_size": 0.3}}}, {"quantity": "N 1s binding energy from the clean face's vacuum level, in eV", "methods_and_checks": ["Plane-wave PAW DFT in VASP 6.6.1, as the difference of total energies with and without a core hole, corrected on a surface for the hole's periodic images. Each functional takes the same structure, which r²SCAN+rVV10 in our DFT code relaxed, mostly from a learned potential's proposal. Each element's binding energies are tied to one measured line, so the functionals' agreement on their size shows little, and it's their changes between members that test them. The runs have a frozen core, and on our test molecules r²SCAN's 2p shifts of Al, Si, P and S were on average 6 to 7% larger than all-electron PySCF's, by up to 0.6 eV, and some metals' were off by as large a share or more. A small shift whose initial- and final-state parts nearly cancel can be off by a larger one. A member with unlike atoms of an element gives the sort that its note names. Unless the quantity names an element, that atom can be of another element from one member to the next, as the one that binds comes first. Outside metals each face has its own zero, its vacuum level, so a change of binding energy between faces includes that of their potentials, and spectra wouldn't show it as it stands. Members can differ in their site and coverage, and their own records have the known errors."], "members": [{"member": "α-cristobalite SiO₂(101) with 4.9 single silanols per nm²", "note": "1s of N in C2H7NSi, bonded to 2 C and Si; its sort is unchecked against measurements", "r²SCAN": 404.79, "HSE06": 404.84, "PBEsol": 404.95}, {"member": "β-Si₃N₄(0001) with 6.0 NH₂ and 6.0 NH per nm²", "note": "1s of N in C2H7NSi, bonded to 2 C and Si; its sort is unchecked against measurements", "r²SCAN": 402.75, "HSE06": 402.78, "PBEsol": 402.88}], "agreement": {"margin": 0.1, "all methods": {"on_each_member's_sign": {"agree": 2, "disagree": 0}, "on_each_pair's_order": {"agree": 1, "disagree": 0}}, "HSE06 against r²SCAN": {"on_each_member's_sign": {"agree": 2, "disagree": 0}, "on_each_pair's_order": {"agree": 1, "disagree": 0}, "mean_difference": 0.04, "mean_absolute_difference_as_percent_of_the_mean_size": 0.0, "mean_absolute_difference_in_changes_between_members_as_percent_of_their_mean_size": 1.0}, "PBEsol against r²SCAN": {"on_each_member's_sign": {"agree": 2, "disagree": 0}, "on_each_pair's_order": {"agree": 1, "disagree": 0}, "mean_difference": 0.145, "mean_absolute_difference_as_percent_of_the_mean_size": 0.0, "mean_absolute_difference_in_changes_between_members_as_percent_of_their_mean_size": 1.5}}}, {"quantity": "C 1s binding energy from the clean face's vacuum level, in eV", "methods_and_checks": ["Plane-wave PAW DFT in VASP 6.6.1, as the difference of total energies with and without a core hole, corrected on a surface for the hole's periodic images. Each functional takes the same structure, which r²SCAN+rVV10 in our DFT code relaxed, mostly from a learned potential's proposal. Each element's binding energies are tied to one measured line, so the functionals' agreement on their size shows little, and it's their changes between members that test them. The runs have a frozen core, and on our test molecules r²SCAN's 2p shifts of Al, Si, P and S were on average 6 to 7% larger than all-electron PySCF's, by up to 0.6 eV, and some metals' were off by as large a share or more. A small shift whose initial- and final-state parts nearly cancel can be off by a larger one. A member with unlike atoms of an element gives the sort that its note names. Unless the quantity names an element, that atom can be of another element from one member to the next, as the one that binds comes first. Outside metals each face has its own zero, its vacuum level, so a change of binding energy between faces includes that of their potentials, and spectra wouldn't show it as it stands. Members can differ in their site and coverage, and their own records have the known errors."], "members": [{"member": "α-cristobalite SiO₂(101) with 4.9 single silanols per nm²", "note": "1s of C in C2H7NSi, bonded to 3 H and N; its sort is unchecked against measurements", "r²SCAN": 291.35, "HSE06": 291.38, "PBEsol": 291.3}, {"member": "β-Si₃N₄(0001) with 6.0 NH₂ and 6.0 NH per nm²", "note": "1s of C in C2H7NSi, bonded to 3 H and N; its sort is unchecked against measurements", "r²SCAN": 290.07, "HSE06": 290.08, "PBEsol": 290.02}], "agreement": {"margin": 0.1, "all methods": {"on_each_member's_sign": {"agree": 2, "disagree": 0}, "on_each_pair's_order": {"agree": 1, "disagree": 0}}, "HSE06 against r²SCAN": {"on_each_member's_sign": {"agree": 2, "disagree": 0}, "on_each_pair's_order": {"agree": 1, "disagree": 0}, "mean_difference": 0.02, "mean_absolute_difference_as_percent_of_the_mean_size": 0.0, "mean_absolute_difference_in_changes_between_members_as_percent_of_their_mean_size": 1.6}, "PBEsol against r²SCAN": {"on_each_member's_sign": {"agree": 2, "disagree": 0}, "on_each_pair's_order": {"agree": 1, "disagree": 0}, "mean_difference": -0.05, "mean_absolute_difference_as_percent_of_the_mean_size": 0.0, "mean_absolute_difference_in_changes_between_members_as_percent_of_their_mean_size": 0.0}}}, {"quantity": "shift from the substrate's own line, of a surface atom that the species has changed, in eV", "methods_and_checks": ["Plane-wave PAW DFT in VASP 6.6.1, as the difference of total energies with and without a core hole, corrected on a surface for the hole's periodic images. Each functional takes the same structure, which r²SCAN+rVV10 in our DFT code relaxed, mostly from a learned potential's proposal. Each element's binding energies are tied to one measured line, so the functionals' agreement on their size shows little, and it's their changes between members that test them. The runs have a frozen core, and on our test molecules r²SCAN's 2p shifts of Al, Si, P and S were on average 6 to 7% larger than all-electron PySCF's, by up to 0.6 eV, and some metals' were off by as large a share or more. A small shift whose initial- and final-state parts nearly cancel can be off by a larger one. A member with unlike atoms of an element gives the sort that its note names. Unless the quantity names an element, that atom can be of another element from one member to the next, as the one that binds comes first. Outside metals each face has its own zero, its vacuum level, so a change of binding energy between faces includes that of their potentials, and spectra wouldn't show it as it stands. Members can differ in their site and coverage, and their own records have the known errors."], "members": [{"member": "α-cristobalite SiO₂(101) with 4.9 single silanols per nm²", "note": "1s of surface O bonded to Si, and to Si of the species; its sort is unchecked against measurements", "r²SCAN": 0.07, "HSE06": 0.04, "PBEsol": 0.12}, {"member": "β-Si₃N₄(0001) with 6.0 NH₂ and 6.0 NH per nm²", "note": "1s of surface N bonded to H and Si, and to Si of the species; its sort is unchecked against measurements", "r²SCAN": 0.9, "HSE06": 0.9, "PBEsol": 0.85}], "agreement": {"margin": 0.1, "all methods": {"on_each_member's_sign": {"agree": 1, "disagree": 0, "too_close_to_tell": 1}, "on_each_pair's_order": {"agree": 1, "disagree": 0}}, "HSE06 against r²SCAN": {"on_each_member's_sign": {"agree": 1, "disagree": 0, "too_close_to_tell": 1}, "on_each_pair's_order": {"agree": 1, "disagree": 0}, "mean_difference": -0.015, "mean_absolute_difference_as_percent_of_the_mean_size": 3.1, "mean_absolute_difference_in_changes_between_members_as_percent_of_their_mean_size": 3.6}, "PBEsol against r²SCAN": {"on_each_member's_sign": {"agree": 1, "disagree": 0, "too_close_to_tell": 1}, "on_each_pair's_order": {"agree": 1, "disagree": 0}, "mean_difference": 0.0, "mean_absolute_difference_as_percent_of_the_mean_size": 10.3, "mean_absolute_difference_in_changes_between_members_as_percent_of_their_mean_size": 12.0}}}]}